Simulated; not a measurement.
{"formula": "LaYO3", "space_group": "Pnma", "property": "barrier to an ion's migration", "of": {"ion": "La", "charge": 3, "mechanism": "vacancy", "path": "the easiest"}, "method": {"name": "r²SCAN in a supercell, on paths from nudged elastic bands in the learned potential PET-MAD", "program": "The DFT code, with UPET 0.3.1 and ASE 3.30 for the paths"}, "notes": ["The barrier is the least energy, above the lowest form of one isolated vacancy, at which the hops that were found join into an endless path. The energy to make the vacancy, its binding to other defects, and zero-point motion are left out.", "The supercell has 80 atoms and repeats every 11.8 Å, with the crystal's lattice held. The vacancy is made by removing La³⁺, against a uniform background charge, so no polaron goes with it. A real vacancy may take a lower charge than that.", "The potential's own values and the size corrections come from structures that the learned potential PET-MAD relaxed and DFT didn't. The potential was trained on r²SCAN, and has no notion of charge.", "Each energy has its own size correction, for the strain between the defect and its periodic copies, which the potential finds in a cell of 320 atoms. By a sum over point charges, the charge's interaction with its copies makes the barrier too high by about 1.6 eV divided by the static permittivity, which wasn't calculated.", "Fixed settings of the search for hops, unless a run says otherwise: BFGS relaxes the defect's forms to 0.015 eV/Å or for 150 steps, whichever comes first. A band starts with 5 to 9 images between its ends, and has springs of 1 eV/Å² and the improved tangent. FIRE moves it to 0.3 eV/Å or for 25 steps, and then, with its top image climbing and looser limits for the others, to 0.04 eV/Å or for 80 steps. A band that passes a resting place is split there. A top image that hasn't settled is then moved on its own, by BFGS. A hop is given up if its ends relax to other places, if over 0.12 eV/Å is left on its top image, or if an atom jumps over 2.2 Å between images. In a larger cell BFGS relaxes each form and saddle to 0.01 eV/Å or for 110 steps, with a saddle kept from moving along its band. Any band still running 120 minutes into the search is stopped, and so is any relaxation at 180 minutes.", "Fixed settings of DFT's correction of a hop: it takes up to 10 quasi-Newton steps, which start from the potential's force constants and move no atom over 0.2 Å. They end once the next is predicted to change the energy by under 0.02 eV, or 0.06 after the last that is allowed, and that change is added. A saddle whose first forces reach 0.15 eV/Å (rms) is also tested by a step off it, if any step is left.", "The remaining notes are on the crystal's structure and ground state.", "The gap in r²SCAN is typically 20 to 30% too narrow, by our tests."], "caution": "Some of these results are doubtful; see the notes after them.", "structure": {"cell": {"a": 6.089, "b": 8.526, "c": 5.884}, "sites": [["La", "4c", 0.049, 0.25, 0.4843], ["Y", "4a", 0, 0, 0], ["O", "4c", 0.4405, 0.25, 0.6296], ["O", "8d", 0.1937, 0.569, 0.692]], "relaxed_in": "r²SCAN", "starting_structure": "a calculated one from the Materials Project"}, "values": {"barrier_eV": 3.12, "path_crosses_the_crystal": "along a", "hops_calculated_in_DFT": [{"between": "two La sites", "length_Å": 4.36, "direction": "along ⟨101⟩", "saddle_above_the_lowest_form_eV": 3.12}, {"between": "two La sites", "length_Å": 4.31, "saddle_above_the_lowest_form_eV": 3.15}, {"between": "two La sites", "length_Å": 4.11, "direction": "along ⟨101⟩", "saddle_above_the_lowest_form_eV": 3.37}], "neighbours_of_the_moving_ion": {"at_the_limiting_saddle": "4 O at 2.18 to 2.47 Å, 2 more O at 3.18 Å and 4 Y at 3.19 to 3.36 Å", "nearest_other_atom_there": "O at 3.88 Å", "nearest_O_there_had_they_not_moved": "1.63 to 2.74 Å", "nearest_O_when_it_is_on_its_lattice_site": "4 at 2.37 to 2.53 Å"}, "size_correction_in_the_barrier_eV": 0.07, "by_the_learned_potential_alone": {"barrier_eV": 2.92, "energies_along_the_limiting_hop_without_size_correction_eV": [0.03, 0.17, 0.57, 1.87, 2.86, 2.1, 1.43, 1.1, 0.9, 0.34, 0.03], "limiting_hop_bows_by_Å": 0.5}}, "ground_state": {"method": "r²SCAN", "program": "dft", "energy_above_hull_meV_per_atom": 16, "magnetic_order": "none"}, "notes_on_the_results": {"notes": ["On the potential's vacancy and saddle, r²SCAN found forces of 0.14 eV/Å (rms). Relaxing them in r²SCAN moved atoms by up to 0.12 Å. That took 1 step for the vacancy and 1 step for the saddle.", "Joining hops into one network in all three directions takes 3.15 eV, by a calculation that rests partly on structures which only the potential relaxed.", "In the supercell the potential has 2.86 eV for the saddle that limits its own easiest path, and on the same structures, with no atom moved, a second potential, PET-OMat, has 2.86 eV.", "The search follows a limited number of forms and hops, and can miss a lower path. Of 6 candidate hops, 3 were followed to a saddle."]}, "run_times": {"this_property": ["The learned potential PET-MAD, relaxations and nudged elastic bands for a vacancy's hops (79 atoms, at least 3 paths, minima and saddles relaxed again with 319 atoms): 8.4 min on 16 vCPUs (Intel Xeon).", "The learned potential PET-MAD, finite-difference Hessian to precondition DFT's steps, 4 runs (79 atoms): 66 to 85 s each on 4 vCPUs (AMD EPYC), summing to 4.9 min.", "r²SCAN single point, 10 runs (79 atoms, 1 k-point, charged cell): 21 to 32 s each on 4 vCPUs, summing to 4.0 min.", "Together these used 2.8 vCPU-hours."]}}